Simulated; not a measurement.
{"material": "amorphous Ga₂O₃", "defect": "P in place of Ga", "method": "These results are calculated by density functional theory, in the hybrid HSE06 unless a key names another functional. The film is modelled by 6 periodic cells, with no surface, which were chosen from 8 for a low energy and a wide gap. First the learned potential PET-MAD-S 1.6 quenched them from the melt at about 50 K/ps, with springs to keep hot anions from pairing. r²SCAN then aged each by keeping whichever of over 100 local disturbances lowered it, and r²SCAN+rVV10 relaxed it to zero stress. Plain r²SCAN then relaxed its atoms once more. Each site is a random Ga atom of a cell. The film only relaxes about the defect, and isn't melted or annealed with it, so an impurity that was there during growth may be bonded otherwise. Our plane-wave PAW DFT code relaxed each charge at fixed volume and spin, first in r²SCAN (500 eV) from distorted starts and from the neighbouring charges' structures, and then in HSE06 (450 eV) from the best of those, at the k-point (¼, ¼, ¼), with Γ too for the band edges. Spin–orbit coupling and zero-point motion are left out. Charged cells have Kumagai and Oba's correction, and vertical levels that of Gake et al., both in our own code, with the film's dielectric constants from perturbation theory in r²SCAN, at Γ in one to three of its cells.", "known_error": "In our tests, mostly on vacancies, H and main-group guests in oxides and nitrides, a site's thermodynamic level in HSE06 moved by 0.05 eV in VASP at the same structures (root mean square), by 0.2 in a cell four times as large, and by 0.2 with 60% more starts, which moved a mean of six sites by 0.1. Most hardly moved, and a few by 1 eV or more. Those starts moved HSE06's vertical levels by 0.4 eV, and formation energies in both HSE06 and r²SCAN by 0.2, apart from two sites in Si₃N₄. Where we compared them, HSE06's gaps of such cells lay from about 1.5 eV under measured ones (SiO₂ and AlN) to about 1 over (Nb₂O₅), so whether a level near an edge is in a real film's gap isn't settled.", "check_against_measurements": "In HSE06, eleven vertical levels in amorphous oxides were 0.9 eV from measured absorption, photoemission and detrapping energies (root mean square), which misses our bar of 0.6, though an absorption also has the attraction that these leave out. The error in a change was 1.2 eV, against 2.1 for predicting none. HSE06's thermodynamic levels in two silicate glasses failed against redox potentials in melts: under 80% of pairs were in order, and changes were worse than predicting none. A melt compensates each charge and these cells don't, and the errors follow the defect's charge, by about 1 eV for each unit.", "definitions": "A level is the Fermi level at which two relaxed charges are equal in energy, whatever barrier lies between them. A vertical level keeps the atoms of its first charge, and has no attraction between electron and hole. Each method's edges are its own highest filled and lowest empty levels of the same cell with nothing added. They can be tail states, and they and the film's own traps can lie on the miscoordinated atoms that a fast quench leaves. U is the level at which a charge gains an electron less that at which it loses one. It is given only at sites where every carrier is on or beside the defect, and the spin on the P changes in both steps with no bond between anions made or broken, so its mean needn't be the difference of the mean levels. A carrier counts as spread if under about half of it lies in a sphere of 15 atoms' volume. So small a cell can't hold a shallow, hydrogen-like state. A state with no unpaired electron is spin-restricted. Each method has its own state of each charge, which is the lowest that it found, except that one with a spread carrier has to be 0.7 eV lower to count, and one with a carrier trapped elsewhere 0.5 eV. Charges that weren't tried can be lower, as the film itself can trap further carriers. A bond is any contact within 0.45 Å of the covalent radii's sum that no third atom bridges at over 80°. Formation energies have the Fermi level at the method's own valence edge, and exchange atoms with black P and α-Ga. They leave out what the glass itself gained, where undoing the defect shows a gain. If the P held all the change, its formal valence would be the charge plus 3. An atom's spin or share is that in its Voronoi cell.", "charges_tried": ["+2", "+1", "0", "−1"], "site": "3 of 6", "place_angstrom": [9.25, 9.66, 7.67], "bonds_of_the_Ga_that_was_there_in_r2scan": "O at 1.84, O at 1.86, O at 1.93, O at 2.00, O at 2.02 Å", "the_host_cells_atoms_by_number_of_bonds_in_r2scan": {"Ga": {"4": 22, "5": 18, "6": 2}, "O": {"2": 3, "3": 56, "4": 4}}, "structure_before_relaxing_made_from_the_r2scan_host": {"lattice_angstrom": [[10.806, -0.07, -0.035], [-0.07, 10.583, -0.112], [-0.035, -0.112, 10.745]], "positions_angstrom": {"Ga1": [9.23, 6.94, 7.1], "Ga2": [9.33, 4.71, 9.43], "Ga3": [7.07, 9.95, 10.01], "Ga4": [5.19, 6.93, 9.35], "Ga5": [2.98, 9.05, 2.95], "Ga6": [3.52, 6.32, 3.69], "Ga7": [4.7, 2.98, 5.58], "Ga8": [5.3, 7.41, 1.64], "Ga9": [4.58, 8.32, 5.96], "Ga10": [6.98, 2.64, 0.25], "Ga11": [6.96, 1.22, 7.16], "Ga12": [1.47, 4.55, 2.58], "Ga13": [0.19, 9.32, 2.29], "Ga14": [6.44, 6.15, 4.71], "Ga15": [2.56, 6.43, 0.53], "Ga16": [10.35, 1.29, 6.19], "Ga17": [8.07, 5.56, 0.99], "Ga18": [10.37, 1.89, 3.12], "Ga19": [6.03, 4.12, 8.46], "Ga20": [1.74, 10.31, -0.12], "Ga21": [2.32, 7.9, 8.3], "Ga22": [1.24, 3.4, 8.19], "Ga23": [3.61, 5.46, 6.91], "Ga24": [7.68, 8.98, 5.11], "Ga25": [8.5, 3.92, 6.48], "Ga26": [1.06, 5.81, 5.72], "Ga27": [9.66, 6.29, 3.71], "Ga28": [7.96, 0.65, 2.39], "Ga29": [4.7, 3.48, 2.39], "Ga30": [4.65, 10.1, 8.8], "Ga31": [5.39, 0.29, 4.36], "Ga32": [8.11, 8.37, 2.28], "Ga33": [7.47, 3.68, 3.42], "Ga34": [2.36, 1.11, 4.75], "Ga35": [1.15, 9.05, 5.66], "Ga36": [2.24, 0.47, 7.78], "Ga37": [9.81, 0.41, 0.25], "Ga38": [1.0, 3.13, 0.18], "Ga39": [4.85, 0.37, 1.41], "Ga40": [10.54, 7.56, 10.1], "Ga41": [3.93, 2.06, 10.05], "O42": [7.3, 3.02, 7.6], "O43": [4.03, 2.16, 1.29], "O44": [7.8, 7.31, 4.15], "O45": [8.97, 5.25, 7.72], "O46": [2.43, 10.4, 5.97], "O47": [5.88, 9.41, 5.22], "O48": [7.6, 4.71, 5.08], "O49": [1.52, 7.55, 6.65], "O50": [6.42, -0.01, 8.35], "O51": [4.71, 4.01, 7.12], "O52": [0.65, 1.14, 10.65], "O53": [0.64, 2.98, 2.08], "O54": [6.47, 5.82, 8.82], "O55": [2.88, 5.59, 5.24], "O56": [3.67, 0.01, 10.57], "O57": [6.49, 3.72, 1.75], "O58": [2.41, 3.07, 9.69], "O59": [0.94, 1.73, 7.51], "O60": [1.57, 7.26, 9.98], "O61": [0.52, 1.32, 4.57], "O62": [8.13, 8.39, 6.76], "O63": [10.63, 9.95, 6.46], "O64": [3.3, 4.61, 2.74], "O65": [6.13, 0.89, 2.8], "O66": [9.85, 7.72, 2.46], "O67": [3.65, 0.28, 3.68], "O68": [5.66, 8.67, 9.78], "O69": [8.1, 9.8, 3.56], "O70": [9.49, 6.14, 10.61], "O71": [8.54, 1.73, 0.84], "O72": [4.73, 9.13, 1.98], "O73": [5.32, 6.62, 6.1], "O74": [4.41, 6.54, 0.26], "O75": [7.93, 4.1, 10.45], "O76": [6.15, 0.88, 0.12], "O77": [3.61, 6.48, 8.43], "O78": [10.01, 7.96, 8.4], "O79": [10.68, 3.52, 9.43], "O80": [7.88, 9.71, 0.99], "O81": [1.64, 4.89, 7.27], "O82": [8.57, 0.55, 6.6], "O83": [5.33, 6.34, 3.2], "O84": [2.98, 2.71, 5.21], "O85": [10.66, 9.24, 0.26], "O86": [1.43, 5.0, 0.78], "O87": [1.9, 9.82, 1.63], "O88": [10.09, 0.29, 2.22], "O89": [3.86, 1.15, 8.33], "O90": [1.13, 9.03, 3.87], "O91": [0.55, 5.44, 3.86], "O92": [7.11, 7.12, 1.27], "O93": [5.56, 3.56, 4.05], "O94": [5.72, 1.45, 5.79], "O95": [3.53, 8.1, 4.49], "O96": [8.68, 5.05, 2.66], "O97": [2.68, 7.2, 2.23], "O98": [8.57, 2.17, 3.53], "O99": [9.99, 3.09, 6.06], "O100": [3.92, 8.87, 7.59], "O101": [8.78, 10.36, 9.31], "O102": [1.69, 9.66, 8.81], "O103": [5.48, 3.07, 9.85], "O104": [10.1, 6.5, 5.55], "P105": [9.25, 9.66, 7.67]}}, "gap_in_hse06_ev": 3.79, "gap_in_r2scan_ev": 2.62, "levels": [{"charges": "+2/+1", "above_valence_edge_in_hse06_ev": null, "below_conduction_edge_in_hse06_ev": null, "notes_on_hse06": ["Here there is no value, as a carrier is spread over the cell at charge +1."]}, {"charges": "+1/0", "above_valence_edge_in_hse06_ev": null, "below_conduction_edge_in_hse06_ev": null, "notes_on_hse06": ["Here there is no value, as a carrier is spread over the cell at charge +1."]}, {"charges": "0/−1", "above_valence_edge_in_hse06_ev": 4.68, "below_conduction_edge_in_hse06_ev": -0.89, "above_valence_edge_in_r2scan_ev": 3.7, "notes_on_hse06": ["Here it lies above the conduction edge, so charge −1 is at best metastable."]}, {"charges": "+2/0", "above_valence_edge_in_hse06_ev": 3.73, "below_conduction_edge_in_hse06_ev": 0.06, "above_valence_edge_in_r2scan_ev": 2.82}], "vertical_levels": [{"from_charge": "0", "to_charge": "+1", "above_valence_edge_in_hse06_ev": 0.66, "below_conduction_edge_in_hse06_ev": 3.13}, {"from_charge": "−1", "to_charge": "0", "above_valence_edge_in_hse06_ev": 2.46, "below_conduction_edge_in_hse06_ev": 1.33}], "states_in_hse06": [{"charge": "+2", "unpaired_electrons": 0, "lowest_of_the_charges_tried_at_fermi_levels": "below 3.73 eV", "formation_energy_in_r2scan_ev": -3.76, "correction_included_in_hse06_ev": 0.43, "bonds_of_the_added_P": "O at 1.51, O at 1.53, O at 1.55, O at 1.57 Å", "unpaired_electrons_tried_in_either_method": [0], "starts": {"HSE06": 1, "r²SCAN": 6}, "largest_force_ev_per_angstrom": 0.01, "relaxed_positions_of_atoms_that_moved_over_0.15_angstrom": {"Ga1": [8.87, 6.89, 6.54], "Ga2": [9.27, 4.82, 9.33], "Ga7": [4.59, 3.02, 5.48], "Ga11": [6.89, 1.18, 6.98], "Ga12": [1.66, 4.35, 2.62], "Ga14": [6.44, 6.21, 4.86], "Ga24": [7.76, 9.37, 5.2], "Ga27": [9.95, 6.18, 3.54], "Ga32": [8.21, 8.4, 2.0], "Ga35": [1.8, 8.75, 5.48], "Ga40": [10.61, 7.49, 10.24], "O44": [7.83, 7.43, 5.04], "O45": [8.9, 5.38, 7.59], "O46": [2.26, 10.43, 6.01], "O61": [0.41, 1.22, 4.65], "O62": [8.37, 8.64, 7.09], "O63": [10.43, 10.04, 7.01], "O64": [3.45, 4.68, 2.67], "O69": [7.92, 9.62, 3.36], "O78": [10.16, 7.99, 8.48], "O80": [8.04, 9.72, 0.72], "O82": [8.35, 0.5, 6.02], "O83": [5.4, 6.54, 3.36], "O84": [2.91, 2.76, 4.92], "O91": [0.71, 5.28, 3.84], "O94": [5.53, 1.46, 5.77], "O95": [3.47, 8.2, 4.64], "O101": [8.9, 10.15, 9.06], "O104": [10.23, 6.47, 5.39], "P105": [9.52, 9.28, 7.94]}}, {"charge": "+1", "unpaired_electrons": 1, "carriers": "some spread over the cell", "bonds_of_the_added_P": "O at 1.51, O at 1.53, O at 1.55, O at 1.57 Å", "atoms_with_most_spin": [{"atom": "Ga1", "spin": 0.03, "from_the_added_atom_angstrom": 2.9, "bonds": "O at 1.83, O at 1.85, O at 1.90, O at 1.91 Å"}], "other_minima": [{"uncorrected_energy_over_this_in_hse06_ev": 0.77, "unpaired_electrons": 1, "carriers": "on or beside the defect"}, {"uncorrected_energy_over_this_in_hse06_ev": 1.14, "unpaired_electrons": 1, "carriers": "on or beside the defect"}], "unpaired_electrons_tried_in_either_method": [1], "starts": {"HSE06": 4, "r²SCAN": 19}, "largest_force_ev_per_angstrom": 0.054, "relaxed_positions_of_atoms_that_moved_over_0.15_angstrom": {"Ga1": [8.86, 6.89, 6.53], "Ga2": [9.27, 4.82, 9.33], "Ga7": [4.58, 3.03, 5.49], "Ga9": [4.7, 8.36, 6.04], "Ga11": [6.89, 1.18, 6.98], "Ga12": [1.65, 4.34, 2.63], "Ga14": [6.44, 6.21, 4.87], "Ga24": [7.76, 9.37, 5.19], "Ga27": [9.94, 6.18, 3.54], "Ga32": [8.21, 8.4, 2.0], "Ga35": [1.79, 8.75, 5.49], "Ga40": [10.61, 7.5, 10.24], "O44": [7.82, 7.44, 5.03], "O45": [8.91, 5.38, 7.59], "O46": [2.26, 10.44, 6.01], "O61": [0.4, 1.22, 4.66], "O62": [8.36, 8.65, 7.1], "O63": [10.43, 10.04, 7.0], "O64": [3.45, 4.69, 2.68], "O69": [7.91, 9.63, 3.35], "O78": [10.16, 8.0, 8.48], "O80": [8.05, 9.71, 0.71], "O82": [8.35, 0.51, 6.01], "O83": [5.39, 6.55, 3.37], "O84": [2.9, 2.77, 4.93], "O91": [0.69, 5.26, 3.85], "O94": [5.51, 1.46, 5.77], "O95": [3.46, 8.21, 4.65], "O101": [8.91, 10.17, 9.05], "O104": [10.23, 6.49, 5.39], "P105": [9.52, 9.28, 7.94]}}, {"charge": "0", "unpaired_electrons": 0, "carriers": "on or beside the defect", "lowest_of_the_charges_tried_at_fermi_levels": "above 3.73 eV", "formation_energy_in_r2scan_ev": 1.89, "bonds_of_the_added_P": "O at 1.62, O at 1.63, O at 1.66 Å", "unpaired_electrons_tried_in_either_method": [0, 2], "starts": {"HSE06": 2, "r²SCAN": 33}, "largest_force_ev_per_angstrom": 0.022, "relaxed_positions_of_atoms_that_moved_over_0.15_angstrom": {"Ga1": [9.15, 7.19, 6.64], "Ga2": [9.23, 4.85, 9.35], "Ga12": [1.61, 4.47, 2.5], "Ga14": [6.48, 6.25, 4.93], "Ga16": [10.2, 1.49, 6.18], "Ga24": [8.04, 9.34, 5.34], "Ga25": [8.55, 4.18, 6.5], "Ga26": [1.12, 5.65, 5.74], "Ga27": [9.87, 6.17, 3.64], "Ga30": [4.63, 10.18, 8.65], "Ga34": [2.25, 1.02, 4.83], "Ga35": [0.91, 8.83, 5.53], "Ga36": [2.07, 0.44, 7.82], "O44": [7.88, 7.38, 5.15], "O45": [8.9, 5.56, 7.69], "O46": [1.88, 10.32, 6.03], "O47": [6.02, 9.48, 5.35], "O50": [6.41, 0.25, 8.4], "O58": [2.29, 2.97, 9.65], "O59": [0.73, 1.67, 7.56], "O62": [8.13, 8.86, 7.32], "O63": [9.92, 8.75, 5.65], "O67": [3.62, 0.21, 3.87], "O68": [5.63, 8.73, 9.61], "O69": [7.92, 9.69, 3.49], "O73": [5.24, 6.63, 6.23], "O82": [8.51, 0.67, 6.13], "O83": [5.46, 6.4, 3.35], "O84": [2.87, 2.61, 5.29], "O89": [3.71, 1.15, 8.23], "O90": [1.25, 8.92, 3.76], "O91": [0.77, 5.47, 3.74], "O97": [2.92, 7.19, 2.2], "O99": [10.05, 3.29, 6.22], "O100": [3.84, 8.98, 7.48], "O101": [8.79, 10.14, 9.34], "O104": [10.11, 6.04, 5.49], "P105": [9.45, 9.52, 7.98]}}, {"charge": "−1", "unpaired_electrons": 1, "carriers": "on or beside the defect", "formation_energy_in_r2scan_ev": 5.59, "correction_included_in_hse06_ev": 0.16, "bonds_of_the_added_P": "O at 1.62, O at 1.65 Å", "atoms_with_most_spin": [{"atom": "P105", "spin": 0.64}], "other_minima": [{"uncorrected_energy_over_this_in_hse06_ev": -0.45, "unpaired_electrons": 1, "carriers": "some trapped elsewhere in the film"}, {"uncorrected_energy_over_this_in_hse06_ev": -0.13, "unpaired_electrons": 1, "carriers": "some spread over the cell"}], "unpaired_electrons_tried_in_either_method": [1], "starts": {"HSE06": 3, "r²SCAN": 32}, "largest_force_ev_per_angstrom": 0.022, "relaxed_positions_of_atoms_that_moved_over_0.15_angstrom": {"Ga1": [9.86, 6.88, 7.31], "Ga5": [3.17, 9.1, 2.99], "Ga6": [3.78, 6.34, 3.8], "Ga9": [4.85, 8.35, 6.01], "Ga12": [1.44, 4.76, 2.25], "Ga13": [0.37, 9.29, 2.26], "Ga14": [6.7, 6.37, 4.84], "Ga15": [2.92, 6.67, 0.54], "Ga16": [10.2, 1.07, 5.92], "Ga18": [10.42, 1.99, 2.85], "Ga20": [1.86, 9.96, -0.2], "Ga21": [2.14, 7.87, 8.23], "Ga22": [0.46, 3.34, 7.59], "Ga23": [3.33, 5.2, 7.06], "Ga24": [8.22, 9.35, 5.17], "Ga25": [8.42, 4.04, 6.54], "Ga26": [1.16, 5.84, 5.49], "Ga31": [5.55, 0.22, 4.38], "Ga32": [8.23, 8.44, 2.19], "Ga35": [1.03, 9.04, 5.42], "Ga37": [9.78, 0.1, 0.31], "Ga38": [0.88, 2.72, -0.11], "Ga40": [11.0, 7.08, 10.5], "O44": [8.11, 7.48, 4.44], "O46": [2.13, 10.44, 5.86], "O47": [6.21, 9.46, 5.33], "O49": [1.44, 7.59, 6.45], "O52": [0.58, 0.81, 10.53], "O53": [0.57, 3.19, 1.73], "O58": [2.42, 3.09, 9.94], "O59": [0.73, 1.56, 7.35], "O60": [2.19, 7.88, 10.24], "O61": [0.53, 1.58, 4.41], "O62": [8.76, 8.43, 7.25], "O63": [10.17, 9.73, 5.32], "O64": [3.28, 4.71, 2.55], "O68": [5.66, 8.64, 9.62], "O69": [7.99, 9.82, 3.37], "O72": [4.94, 9.22, 1.99], "O73": [5.62, 6.72, 6.22], "O74": [4.7, 6.47, 0.23], "O76": [6.27, 0.81, 0.19], "O78": [11.12, 6.95, 8.64], "O79": [10.59, 3.43, 9.3], "O80": [8.07, 9.7, 0.82], "O81": [1.48, 4.74, 7.05], "O82": [8.34, 0.61, 6.03], "O83": [5.58, 6.32, 3.31], "O85": [10.8, 8.95, 0.31], "O86": [1.29, 5.85, 0.72], "O87": [2.06, 9.93, 1.64], "O90": [1.38, 8.73, 3.69], "O91": [0.6, 5.52, 3.69], "O95": [3.82, 8.14, 4.52], "O97": [3.28, 7.29, 2.25], "O98": [8.65, 2.27, 3.41], "O99": [9.89, 3.02, 6.29], "O101": [8.8, 10.06, 9.25], "O102": [1.69, 9.67, 8.64], "O104": [10.15, 6.24, 5.6], "P105": [9.64, 9.65, 7.93]}}]}